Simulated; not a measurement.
{"material": "amorphous Hf₀.₉Si₀.₁O₂ on monolayer WS₂", "family": "amorphous insulators on monolayer channels", "design": {"channel": "WS2", "host": "Hf", "guest": "Si", "share": 0.1, "nitrogen": 0}, "what": "one cell of amorphous Hf₀.₉Si₀.₁O₂", "formula": "Hf30O66Si3", "method": "Quenched from the melt with the learned potential PET-MAD, which also gave the vibrations, and relaxed with its cell in r²SCAN (our DFT code). The gap with vibrations is from one snapshot, so its difference from the gap at rest is noisy. A gap is at Γ. It passes over one filled level for every 20 anions, and up to as many empty ones that are spread over fewer than ten atoms. The optical permittivity is from r²SCAN in VASP.", "check_against_measurements": {"summary": "This method failed its check, against 20 barriers for holes by photoemission on MoS₂ and WS₂ of one or more layers. A change of insulator was 1.31 eV off (root mean square), where 0.5 was allowed and predicting no change gives 1.28. The values were 1.0 eV off, and the worst, one each of TiO₂ and ZnO, 2.5 eV. Three changes of channel on silica were 0.95 eV off, against 0.57. Six conduction edges by internal photoemission were from 0.4 eV too low to 1.4 eV too high. These figures are from before hydrogen was tethered to the anions in the melt. The channel's gap, which the barrier for electrons subtracts, is unchecked, as are the density, the permittivity and the bonds.", "properties": {}}, "caveats": ["By our own rule, a cell is partly crystallised if its cations' strongest Bragg peak is over half a perfect crystal's. Glassy ones have 0.15 to 0.4 of it, and some lie between.", "The hybrid's gaps of these glasses can miss those of real films by about 2 eV either way. Silica's is 9.9 eV against a measured 8.9 (Afanas'ev and Stesmans, 2000)."], "quench_ps": 14.4, "partly_crystallised": false, "density_g_cm3": 8.299, "optical_permittivity_zz": 3.872, "gap_ev": {"r2scan": 4.835, "hse06": 5.927, "dielectric_dependent_pbe0": 6.763, "dielectric_dependent_pbe0_with_vibrations": 6.502}, "cations": {"Hf": {"anions_around": 6.333, "median_bond_angstrom": 2.093}, "Si": {"anions_around": 4.0, "median_bond_angstrom": 1.634}}, "largest_force_left_ev_angstrom": 0.038, "structure_from_learned_potential": {"lattice_angstrom": [[10.915, 0.0, 0.0], [0.0, 10.915, 0.0], [0.0, 0.0, 10.915]], "sites_fractional": [["O", 0.4997, 0.9457, 0.5412], ["Hf", 0.0821, 0.3927, 0.5691], ["Hf", 0.0331, 0.0891, 0.3128], ["Hf", 0.8272, 0.2464, 0.6184], ["O", 0.5902, 0.0778, 0.3063], ["O", 0.9793, 0.5313, 0.3031], ["O", 0.3958, 0.8636, 0.3121], ["Hf", 0.8648, 0.8499, 0.1755], ["Hf", 0.1646, 0.3381, 0.0149], ["Si", 0.6403, 0.4106, 0.7963], ["O", 0.6606, 0.1862, 0.0397], ["O", 0.9119, 0.2169, 0.2426], ["Hf", 0.4085, 0.0414, 0.2605], ["Hf", 0.7405, 0.1268, 0.2068], ["O", 0.1479, 0.0551, 0.7047], ["O", 0.83, 0.8841, 0.873], ["O", 0.9757, 0.7331, 0.1026], ["O", 0.9079, 0.3642, 0.4833], ["Hf", 0.6466, 0.6775, 0.6464], ["O", 0.0779, 0.8307, 0.6951], ["Hf", 0.9925, 0.6478, 0.6977], ["Hf", 0.3493, 0.3225, 0.7723], ["O", 0.0876, 0.9678, 0.9014], ["O", 0.3003, 0.8864, 0.7941], ["O", 0.8405, 0.0008, 0.3066], ["O", 0.9448, 0.7752, 0.533], ["O", 0.3855, 0.1607, 0.4239], ["O", 0.9004, 0.6455, 0.873], ["O", 0.1428, 0.7475, 0.3395], ["Hf", 0.85, 0.3951, 0.2761], ["O", 0.0281, 0.9759, 0.4537], ["O", 0.0108, 0.2417, 0.6611], ["Hf", 0.1838, 0.9904, 0.0754], ["O", 0.7183, 0.835, 0.5903], ["O", 0.5361, 0.3105, 0.8389], ["O", 0.1482, 0.1566, 0.0138], ["O", 0.5894, 0.0032, 0.8291], ["Hf", 0.1061, 0.6672, 0.0055], ["O", 0.0583, 0.4893, 0.9925], ["O", 0.8193, 0.6027, 0.6176], ["O", 0.647, 0.2741, 0.5648], ["O", 0.5406, 0.4736, 0.1323], ["Hf", 0.8781, 0.6224, 0.4373], ["O", 0.2652, 0.944, 0.514], ["O", 0.1549, 0.6683, 0.827], ["O", 0.23, 0.6048, 0.1318], ["Hf", 0.0396, 0.1601, 0.8312], ["O", 0.745, 0.7336, 0.0492], ["O", 0.461, 0.3939, 0.3752], ["Hf", 0.8343, 0.9194, 0.4819], ["O", 0.1853, 0.3684, 0.1968], ["O", 0.3627, 0.6303, 0.3186], ["Hf", 0.5155, 0.312, 0.0501], ["O", 0.7798, 0.3592, 0.7746], ["O", 0.4238, 0.6825, 0.96], ["O", 0.1386, 0.2115, 0.4251], ["O", 0.2121, 0.4429, 0.4236], ["O", 0.5413, 0.6986, 0.1799], ["O", 0.5536, 0.6642, 0.4743], ["Hf", 0.7401, 0.0447, 0.9087], ["O", 0.8551, 0.1263, 0.7966], ["O", 0.375, 0.9627, 0.1007], ["O", 0.6677, 0.7019, 0.8395], ["O", 0.8223, 0.7709, 0.3361], ["O", 0.4798, 0.7652, 0.6912], ["Hf", 0.3602, 0.7498, 0.1576], ["Hf", 0.2852, 0.302, 0.3306], ["Hf", 0.333, 0.6762, 0.7734], ["Si", 0.1565, 0.9238, 0.7773], ["O", 0.2759, 0.715, 0.5834], ["Hf", 0.884, 0.4407, 0.9313], ["O", 0.814, 0.0882, 0.5399], ["O", 0.2166, 0.8113, 0.0466], ["Hf", 0.539, 0.557, 0.3164], ["O", 0.0262, 0.9641, 0.1712], ["Hf", 0.2474, 0.1247, 0.5615], ["O", 0.7699, 0.9854, 0.0847], ["Hf", 0.5877, 0.6255, 0.0149], ["O", 0.2544, 0.309, 0.6087], ["O", 0.3466, 0.5014, 0.7553], ["Hf", 0.563, 0.2431, 0.4155], ["O", 0.6716, 0.4751, 0.9312], ["O", 0.4245, 0.2286, 0.189], ["O", 0.0206, 0.4731, 0.7278], ["O", 0.688, 0.2921, 0.2878], ["O", 0.7312, 0.5279, 0.3523], ["O", 0.0537, 0.5845, 0.5268], ["Hf", 0.4161, 0.793, 0.4861], ["O", 0.2183, 0.0815, 0.2476], ["O", 0.8338, 0.4358, 0.1036], ["O", 0.3498, 0.3445, 0.974], ["Hf", 0.4606, 0.9645, 0.7145], ["Hf", 0.1282, 0.8192, 0.5037], ["Hf", 0.1656, 0.572, 0.3038], ["O", 0.1799, 0.2896, 0.8301], ["O", 0.5929, 0.5043, 0.6964], ["O", 0.3836, 0.1329, 0.6968], ["O", 0.9684, 0.2837, 0.9495], ["Si", 0.7929, 0.748, 0.9065]]}, "structure_after_r2scan": {"lattice_angstrom": [[10.849, -0.113, -0.052], [-0.113, 11.191, -0.019], [-0.052, -0.019, 10.705]], "sites_fractional": [["O", 0.5061, 0.9334, 0.5201], ["Hf", 0.077, 0.3919, 0.5752], ["Hf", 0.0273, 0.0885, 0.3116], ["Hf", 0.8271, 0.2374, 0.62], ["O", 0.5865, 0.0828, 0.3089], ["O", 0.9779, 0.5297, 0.3003], ["O", 0.3923, 0.8602, 0.2972], ["Hf", 0.8625, 0.8533, 0.1723], ["Hf", 0.161, 0.3392, 0.0168], ["Si", 0.6442, 0.4143, 0.7935], ["O", 0.6539, 0.1791, 0.0366], ["O", 0.9071, 0.2145, 0.2405], ["Hf", 0.4018, 0.0403, 0.2688], ["Hf", 0.7362, 0.1236, 0.2061], ["O", 0.1425, 0.0543, 0.7078], ["O", 0.8283, 0.887, 0.8776], ["O", 0.9771, 0.7387, 0.1042], ["O", 0.9094, 0.3537, 0.4836], ["Hf", 0.6474, 0.6779, 0.6454], ["O", 0.0785, 0.8319, 0.6969], ["Hf", 0.9945, 0.6499, 0.6943], ["Hf", 0.3514, 0.3243, 0.7732], ["O", 0.0918, 0.9671, 0.9061], ["O", 0.3023, 0.8878, 0.7914], ["O", 0.8366, 0.0005, 0.3094], ["O", 0.9522, 0.7724, 0.5284], ["O", 0.3815, 0.1655, 0.4285], ["O", 0.9033, 0.6554, 0.8711], ["O", 0.1456, 0.745, 0.3449], ["Hf", 0.8506, 0.3896, 0.2725], ["O", 0.0327, 0.9792, 0.4573], ["O", 0.0123, 0.2413, 0.6673], ["Hf", 0.187, 0.9942, 0.0779], ["O", 0.7268, 0.8316, 0.5973], ["O", 0.5381, 0.3191, 0.8416], ["O", 0.1336, 0.1593, 0.0281], ["O", 0.5848, 0.9984, 0.8118], ["Hf", 0.1061, 0.6717, 0.0086], ["O", 0.0653, 0.4948, 0.9912], ["O", 0.8188, 0.6056, 0.6126], ["O", 0.6501, 0.2644, 0.5586], ["O", 0.5449, 0.4699, 0.1276], ["Hf", 0.8777, 0.6246, 0.4301], ["O", 0.2749, 0.9502, 0.5276], ["O", 0.1573, 0.6712, 0.8267], ["O", 0.2253, 0.6049, 0.1379], ["Hf", 0.0383, 0.1562, 0.839], ["O", 0.7459, 0.7336, 0.0507], ["O", 0.4617, 0.3991, 0.3826], ["Hf", 0.8387, 0.9156, 0.4853], ["O", 0.1887, 0.3734, 0.2015], ["O", 0.3663, 0.63, 0.3257], ["Hf", 0.5134, 0.3056, 0.059], ["O", 0.7796, 0.3572, 0.7691], ["O", 0.4241, 0.677, 0.9591], ["O", 0.1339, 0.2141, 0.4218], ["O", 0.2108, 0.4461, 0.434], ["O", 0.5453, 0.6888, 0.1815], ["O", 0.5621, 0.6649, 0.4683], ["Hf", 0.7292, 0.0405, 0.9066], ["O", 0.8513, 0.1267, 0.8047], ["O", 0.3743, 0.0089, 0.0924], ["O", 0.6666, 0.7048, 0.8385], ["O", 0.8217, 0.772, 0.3339], ["O", 0.4781, 0.7635, 0.6813], ["Hf", 0.3616, 0.7339, 0.1583], ["Hf", 0.2847, 0.3092, 0.3409], ["Hf", 0.3337, 0.6737, 0.7695], ["Si", 0.1591, 0.9258, 0.7791], ["O", 0.2725, 0.7153, 0.5784], ["Hf", 0.8917, 0.4446, 0.92], ["O", 0.8207, 0.0795, 0.5471], ["O", 0.2251, 0.8149, 0.0571], ["Hf", 0.545, 0.5512, 0.3157], ["O", 0.0199, 0.9656, 0.1692], ["Hf", 0.2381, 0.1284, 0.5636], ["O", 0.757, 0.9823, 0.0862], ["Hf", 0.591, 0.6218, 0.0121], ["O", 0.2536, 0.3078, 0.6083], ["O", 0.3417, 0.5012, 0.7573], ["Hf", 0.5589, 0.2458, 0.4077], ["O", 0.6867, 0.4861, 0.9233], ["O", 0.4233, 0.2362, 0.2051], ["O", 0.0126, 0.4762, 0.735], ["O", 0.6834, 0.2929, 0.275], ["O", 0.7324, 0.5228, 0.3503], ["O", 0.0483, 0.5769, 0.5258], ["Hf", 0.4191, 0.7801, 0.4742], ["O", 0.2125, 0.0658, 0.2601], ["O", 0.8425, 0.4312, 0.099], ["O", 0.3502, 0.3405, 0.9791], ["Hf", 0.453, 0.9654, 0.6924], ["Hf", 0.1334, 0.8296, 0.5046], ["Hf", 0.1625, 0.5715, 0.315], ["O", 0.1848, 0.2795, 0.8337], ["O", 0.5938, 0.5046, 0.6915], ["O", 0.3835, 0.1339, 0.6925], ["O", 0.9735, 0.2923, 0.9431], ["Si", 0.7941, 0.7517, 0.9061]]}, "run_times": ["r²SCAN and HSE06 on the channel in our DFT code, 2 runs (3 to 12 atoms): 22 to 28 s each on 16 vCPUs (AMD EPYC, Intel Xeon).", "melt, quench and vibrations of the glass with PET-MAD, 6 runs (99 atoms): 1,576 to 2,757 s each on 4 vCPUs (AMD EPYC).", "r²SCAN relaxation of the glass in our DFT code, 6 runs (99 atoms): 158 to 299 s each on 16 vCPUs (AMD EPYC, Intel Xeon).", "levels of the glass in our DFT code, once with HSE06 and twice with dielectric-dependent PBE0, 6 runs (99 atoms): 419 to 753 s each on 16 vCPUs (AMD EPYC, Intel Xeon).", "melt and quench of the film with PET-MAD, 16 runs (123 atoms): 737 to 2,348 s each on 4 vCPUs (AMD EPYC, Intel Xeon).", "relaxation of the sheet on the film with PET-MAD and D3, 16 runs (159 atoms): 462 to 826 s each on 4 vCPUs (AMD EPYC).", "r²SCAN+rVV10 relaxation of the stack in our DFT code, 16 runs (159 atoms): 73 to 195 s each on 16 vCPUs (AMD EPYC, Intel Xeon)."]}